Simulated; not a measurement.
{"formula": "C10H8N12O2Zn2", "space_group": "C2/c", "property": "band gap", "method": {"name": "HSE06, without phonons or spin–orbit coupling, but for the values that name the coupling", "program": "dft", "known_error": "In our tests on 150 semiconductors to which it gave 1 to 4 eV, HSE06 missed the measured gap by 0.3 eV on average, and was up to about 1 eV too narrow in ionic ones."}, "notes": ["Coordinates of k are in the reciprocal axes of the conventional cell."], "caution": "The crystal's structure or ground state is in some doubt; see the notes after the results.", "structure": {"cell": {"a": 11.778, "b": 12.369, "c": 10.364, "beta": 115.52}, "sites": [["Zn", "8f", 0.1615, 0.1234, 0.3794], ["C", "8f", 0.0352, 0.3639, 0.8243], ["C", "8f", 0.0378, 0.4414, 0.3246], ["C", "8f", 0.0719, 0.4604, 0.8982], ["C", "8f", 0.0836, 0.3383, 0.3944], ["C", "8f", 0.1555, 0.0334, 0.645], ["O", "8f", 0.1625, 0.3287, 0.5269], ["N", "8f", 0.0462, 0.2483, 0.3187], ["N", "8f", 0.1361, 0.0876, 0.986], ["N", "8f", 0.1402, 0.1378, 0.0956], ["N", "8f", 0.1446, 0.0206, 0.5117], ["N", "8f", 0.1515, 0.0646, 0.1984], ["N", "8f", 0.1736, 0.1281, 0.7144], ["H", "8f", 0.0618, 0.2882, 0.8828], ["H", "8f", 0.127, 0.4609, 0.0131], ["H", "8f", 0.1595, 0.1305, 0.8046], ["H", "8f", 0.1588, 0.1971, 0.6562]], "relaxed_in": "r²SCAN+rVV10", "starting_structure": "a measured one from the Crystallography Open Database"}, "values": {"band_gap_eV": 3.7, "gap_type": "direct", "valence_top_at": "zone-boundary point k = (0, 1, 0)", "conduction_bottom_at": "zone-boundary point k = (0, 1, 0)", "least_direct_gap_eV": 3.7, "band_gap_with_spin_orbit_eV": 3.7}, "ground_state": {"method": "r²SCAN+rVV10", "program": "dft", "energy_above_hull_meV_per_atom": 204, "band_gap_eV": 2.88, "magnetic_order": "none"}, "notes_on_the_results": {"notes": ["The conduction bands are as low at a point near k = (0.04, 1, −0.22), to within 0.01 eV.", "Spin–orbit coupling doesn't change the gap in r²SCAN on this structure, and so is taken not to change HSE06's.", "The remaining notes are on the crystal's structure and ground state.", "Its volume ends 5% smaller than in the measured structure from which it began."]}, "run_times": {"this_property": ["HSE06 single point with band energies (68 atoms, 18 k-points, bands at 5 k-points): 41 s on 32 vCPUs (AMD EPYC).", "r²SCAN single point, 2 runs (68 atoms): 9 s (16 k-points) and 15 s (64 k-points) on 16 vCPUs.", "r²SCAN single point with band energies, 3 runs (68 atoms, 16 k-points): from 16 s (bands at 25 k-points) to 25 s (bands at 59 k-points) on 16 vCPUs, summing to 59 s.", "r²SCAN+SOC single point with band energies (68 atoms, 16 k-points, with a search for the band edges over many further k-points): 39 s on 16 vCPUs (AMD EPYC).", "Together these used 54 vCPU-minutes.", "Of these, the runs added for a study of the band edges with spin–orbit coupling (methods run: r²SCAN, r²SCAN+SOC) used 33 vCPU-minutes.", "A calculation may also rest on runs that weren't added for it."]}}